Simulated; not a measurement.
{"formula": "Ca2PtO4", "space_group": "Imma", "property": "orbital make-up of the electronic states", "method": {"name": "r²SCAN, with Löwdin's projections of the states", "program": "our DFT code", "known_error": "In our tests on 61 crystals, our DFT code and VASP agreed within 0.05 eV on a centre and 1 point on a share nine times in ten, but another choice of orbitals often changes a share by 10 to 60% of itself, and typically moves a centre by 0.1 eV, or by 0.3 for an early metal's d and 0.7 for a metal's p."}, "notes": ["Our DFT code projects the states on free atoms' orbitals, made orthogonal by Löwdin's method, and our own script averages over energy, so counts and shares are approximate.", "A shell's centre is the mean energy of the middle 80% of its filled states, over all its element's atoms, and its marks are the means around their 10% and 90% points. Its count includes its share of the bonds, so a formally empty shell has one too.", "What a shell has below the lowest energy that is counted, as in the 2s bands of N, O and F, is left out, so its count can be short.", "Energies are from the valence-band top, and states are counted down to −12 eV. A shell may have gaps between its marks, so its centre is a mean and needn't be a level. Weight in a distant band can pull a mark far out, and the centre too.", "The shares of the highest filled and the lowest empty state are means over any states that are degenerate with them. Those within 0.3 eV can differ, since a flatter band nearby can outweigh that state.", "The rest of the states lies in shells that aren't named, such as most elements' outer s, or in no orbital, as between the atoms. Most metals' empty p shells aren't projected on, so their neighbours' counts and shares take in part of that weight.", "The empty d shell of Ca is projected on for the shares, and not for the counts.", "The d shell of Ca is wide enough to take in part of the neighbours' states, so its weight in the filled states can be too high.", "These states are calculated without spin–orbit coupling, which would split Pt 5d.", "The remaining notes are on the crystal's structure and ground state.", "In our tests on compounds of Rh, Ir, Pd, Pt or Au with oxygen or a halogen, the gap in r²SCAN was typically 30 to 50% narrower than HSE06's, which may itself be too wide."], "caution": "The crystal's structure or ground state is in some doubt; see the notes after the results.", "values": {"filled_shells": {"Pt 5d": {"electrons_per_atom": 7.7, "centre_eV": -3.83, "lower_mark_eV": -6.4, "upper_mark_eV": -0.6}, "O 2p": {"electrons_per_atom": 5.1, "centre_eV": -3.15, "lower_mark_eV": -5.9, "upper_mark_eV": -1.0}}, "shares_within_0.3_eV_of_the_valence_band_top_percent": {"O 2p": 54, "Pt 5d": 40, "Ca 3d": 3, "the rest": 3}, "shares_within_0.3_eV_of_the_conduction_band_bottom_percent": {"Pt 5d": 48, "O 2p": 32, "Ca 3d": 7, "the rest": 13}, "shares_of_the_highest_filled_state_percent": {"O 2p": 59, "Pt 5d": 38, "Ca 3d": 2, "the rest": 2}, "shares_of_the_lowest_empty_state_percent": {"Pt 5d": 46, "O 2p": 28, "Ca 3d": 9, "the rest": 17}}, "structure": {"cell": {"a": 6.401, "b": 6.583, "c": 9.351}, "sites": [["Ca", "4a", 0, 0, 0], ["Ca", "4e", 0, 0.25, 0.6105], ["Pt", "4c", 0.25, 0.25, 0.25], ["O", "8h", 0, 0.0512, 0.2529], ["O", "8i", 0.24, 0.25, 0.0324]], "relaxed_in": "r²SCAN", "starting_structure": "a guess, made by putting other elements into another crystal's structure, and relaxing or resizing it with learned potentials"}, "ground_state": {"method": "r²SCAN", "program": "our DFT code", "energy_above_hull_meV_per_atom": 94, "magnetic_order": "none"}, "notes_on_the_results": {"notes": ["The remaining notes are on the crystal's structure and ground state.", "The crystal lies 94 meV per atom above another structure of this formula, one from OQMD in space group Pbam."]}, "run_times": {"this_property": ["Our DFT code, r²SCAN single point with density of states, 2 runs (14 atoms, 6×6×6 k-mesh, 12×12×12 k-mesh for the density of states): 22 to 36 s each on 16 vCPUs (Intel Xeon).", "Of these, the runs added for the analysis of the shells (methods run: r²SCAN) used 9.6 vCPU-minutes.", "Of these, the runs added for the analysis of the band edges (methods run: r²SCAN) used 5.9 vCPU-minutes.", "A calculation may also rest on runs that weren't added for it."]}}